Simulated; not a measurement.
{"formula": "VFe8", "space_group": "I4/mmm", "property": "electric field gradients and quadrupole couplings", "method": {"name": "r²SCAN", "program": "dft", "known_error": "In our tests on 74 crystals, none a known magnet or with a U, 83 quadrupole couplings lay typically 10% from the measured ones, but small ones can be far off, and in four salts with nearly degenerate d orbitals Fe's Mössbauer splittings were mostly 1.6 to 3 times too large."}, "notes": ["The gradients are for atoms at rest. Vzz is the tensor's principal value of largest size. A coupling is the size of eQVzz/h, for the isotope's tabulated quadrupole moment Q (Stone, IAEA, INDC(NDS)-0833, 2021). A site's number counts its element's sites in the structure's order.", "The gradients are those of the magnetic state, whose order, uneven filling of the orbitals or slight distortion can give a site a gradient or an asymmetry that the structure's symmetry forbids. Where it makes a site's atoms differ, the largest is given. An NQR line leaves out the hyperfine field of that order, which would split it.", "The remaining notes are on the crystal's structure and ground state.", "r²SCAN puts the magnetic metals Cr, Fe and Co too low in energy beside many of their compounds, so one that has been made can seem unstable, most of all where that element is among its competing phases.", "r²SCAN can give a metal moments that are too large, or that the real one lacks, and can choose the wrong order."], "caution": "Some of these results are doubtful; see the notes after them.", "structure": {"cell": {"a": 8.524, "c": 2.918}, "sites": [["V", "2a", 0, 0, 0], ["Fe", "8h", 0.3322, 0.3322, 0], ["Fe", "8i", 0.3348, 0, 0]], "relaxed_in": "r²SCAN", "starting_structure": "a calculated one from the Open Quantum Materials Database"}, "values": {"sites": {"V": {"Vzz_1e21_V_per_m2": 0.57, "asymmetry": 0.0, "Vzz_axis": "along c", "isotope": "51V", "quadrupole_coupling_size_MHz": 0.711, "highest_NQR_line_MHz": 0.152}, "Fe1": {"Vzz_1e21_V_per_m2": -2.04, "asymmetry": 0.72}, "Fe2": {"Vzz_1e21_V_per_m2": -0.96, "asymmetry": 0.32}}}, "ground_state": {"method": "r²SCAN", "program": "dft", "energy_above_hull_meV_per_atom": 11, "magnetic_order": "ferrimagnetic"}, "notes_on_the_results": {"notes": ["By Löwdin's projections, V's d orbitals hold 3.93 electrons, and dxy + dx²−y² − (dxz + dyz)/2 − dz² is −0.02, with z along the axis of Vzz. These counts move charge from anions to cations, so they compare only between sites with like neighbours, and to about 0.03 electron. A positive imbalance makes Vzz more positive, but uneven p orbitals, which aren't counted, often outweigh it.", "At Fe1 and Fe2, a coarser mesh of k-points may change the gradient by up to a quarter, or by 0.04 × 10²¹ V/m² where it is small."]}, "run_times": {"this_property": ["r²SCAN single point with electric field gradients, 2 runs (9 atoms, spin-polarised): 52 s (2,187 k-points) and 78 s (3,993 k-points) on 16 vCPUs (AMD EPYC).", "r²SCAN single point (9 atoms, 768 k-points, spin-polarised): 98 s on 4 vCPUs (AMD EPYC).", "Together these used 41 vCPU-minutes."]}}